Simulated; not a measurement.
{"formula": "Cr2AlC", "space_group": "P6_3/mmc", "property": "barrier to an atom's migration", "of": {"atom": "Al", "mechanism": "vacancy", "path": "the easiest"}, "method": {"name": "r²SCAN in a supercell, on paths from nudged elastic bands in the learned potential PET-OMat", "program": "The DFT code, with UPET 0.3.1 and ASE 3.30 for the paths", "known_error": "For vacancies in eight pure metals in our tests, plain r²SCAN missed measured barriers by 0.12 eV on average."}, "notes": ["The barrier is the least energy, above the lowest form of one isolated vacancy, at which the hops that were found join into an endless path. The energy to make the vacancy, its binding to other defects, and zero-point motion are left out.", "The supercell has 96 atoms and repeats every 9.9 Å, with the crystal's lattice held. The vacancy is neutral, since the crystal is a metal.", "The potential's own values and the size corrections come from structures that the learned potential PET-OMat relaxed and DFT didn't. The potential was trained on PBE.", "Only hops between Al's own sites were tried, though in an alloy a path through another element's may be lower.", "Each energy has its own size correction, for the strain between the defect and its periodic copies, which the potential finds in a cell of 288 atoms.", "PET-OMat takes no spins as input, and learned mostly from parallel ones.", "The search follows a limited number of forms and hops, and can miss a lower path.", "Fixed settings of the search for hops, unless a run says otherwise: BFGS relaxes the defect's forms to 0.015 eV/Å or for 150 steps, whichever comes first. A band starts with 5 to 9 images between its ends, and has springs of 1 eV/Å² and the improved tangent. FIRE moves it to 0.3 eV/Å or for 25 steps, and then, with its top image climbing and looser limits for the others, to 0.04 eV/Å or for 80 steps. A band that passes a resting place is split there. A top image that hasn't settled is then moved on its own, by BFGS. A hop is given up if its ends relax to other places, if over 0.12 eV/Å is left on its top image, or if an atom jumps over 2.2 Å between images. In a larger cell BFGS relaxes each form and saddle to 0.01 eV/Å or for 110 steps, with a saddle kept from moving along its band. Any band still running 120 minutes into the search is stopped, and so is any relaxation at 180 minutes.", "Fixed settings of DFT's correction of a hop: it takes up to 10 quasi-Newton steps, which start from the potential's force constants and move no atom over 0.2 Å. They end once the next is predicted to change the energy by under 0.02 eV, or 0.06 after the last that is allowed, and that change is added. A saddle whose first forces reach 0.15 eV/Å (rms) is also tested by a step off it, if any step is left.", "The remaining notes are on the crystal's structure and ground state.", "r²SCAN can give a metal moments that are too large, or that the real one lacks, and can choose the wrong order."], "caution": "The crystal's structure or ground state is in some doubt; see the notes after the results.", "values": {"barrier_eV": 0.84, "path_crosses_the_crystal": "in the ab plane", "hops_calculated_in_DFT": [{"between": "two Al sites", "length_Å": 2.85, "direction": "along a", "saddle_above_the_lowest_form_eV": 0.84}], "neighbours_of_the_moving_atom": {"at_the_limiting_saddle": "6 Cr at 2.48 to 2.87 Å, 2 C at 3.28 Å and 2 Al at 2.46 to 2.65 Å", "nearest_other_atom_there": "Al at 3.53 Å", "nearest_Cr_there_had_they_not_moved": "2.37 to 2.90 Å", "nearest_Cr_when_it_is_on_its_lattice_site": "6 at 2.67 Å"}, "size_correction_in_the_barrier_eV": 0.01, "by_the_learned_potential_alone": {"barrier_eV": 0.75, "energies_along_the_limiting_hop_without_size_correction_eV": [0.0, 0.23, 0.57, 0.74, 0.57, 0.24, 0.0], "limiting_hop_bows_by_Å": 0.2}}, "structure": {"cell": {"a": 2.852, "c": 12.795}, "sites": [["Cr", "4f", "1/3", "2/3", 0.5857], ["Al", "2c", "1/3", "2/3", 0.25], ["C", "2a", 0, 0, 0]], "relaxed_in": "r²SCAN", "starting_structure": "a calculated one from the Materials Project"}, "ground_state": {"method": "r²SCAN", "program": "dft", "energy_above_hull_meV_per_atom": 0, "magnetic_order": "antiferromagnetic"}, "notes_on_the_results": {"notes": ["The supercell's net moment is 0.9 μB with the vacancy at rest, and 0.4 at the saddle. Each was started from one pattern of spins, and other states of the spins or orbitals, which weren't searched, could shift the barrier.", "On the potential's vacancy and saddle, r²SCAN found forces of 0.32 eV/Å (rms). Relaxing them in r²SCAN moved atoms by up to 0.06 Å. That took 1 step for the vacancy and 1 step for the saddle.", "No barrier is given for all three directions, since Al's sites don't join up in all three directions by hops of up to 6.3 Å, the longest that the search follows.", "In the supercell the potential has 0.74 eV for the saddle that limits its own easiest path, and on the same structures, with no atom moved, a second potential, MACE-MPA-0, has 0.78 eV.", "The remaining notes are on the crystal's structure and ground state.", "In its magnetic order, a distortion strains the crystal by up to 0.2% and shifts atoms by up to 0.04 Å, which is averaged out in the structure that is given."]}, "run_times": {"this_property": ["The learned potential PET-OMat, relaxations and nudged elastic bands for a vacancy's hops (95 atoms, at least 1 path, minima and saddles relaxed again with 287 atoms): 59 s on 16 vCPUs (AMD EPYC).", "The learned potential PET-OMat, finite-difference Hessian to precondition DFT's steps, 2 runs (95 atoms): 1.8 min each on 4 vCPUs (AMD EPYC).", "r²SCAN single point, 2 runs (95 atoms, 100 k-points, spin-polarised): 7.2 to 8.2 min each on 16 vCPUs (AMD EPYC).", "r²SCAN single point, 3 runs (95 atoms, 100 k-points, spin-polarised): 4.7 to 6.7 min each on 32 vCPUs (AMD EPYC), summing to 17 min.", "Together these used 14 vCPU-hours."]}}